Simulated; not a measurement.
{"formula": "Ga2VO4", "space_group": "Imma", "property": "lattice thermal conductivity", "of": {"temperature_K": 600}, "method": {"name": "the phonons' Boltzmann equation with three-phonon, four-phonon and isotope scattering but none by electrons or spins, and wave-like tunnelling between branches, on forces from r²SCAN+U", "program": "The DFT code, phono3py 4.13 and FourPhonon 1.3, with our own scripts for the force constants", "known_error": "In our test of r²SCAN near 300 K on 44 crystals that are bonded in three dimensions, it lay typically 13% above single crystals' measured values and 50% above polycrystals', and one in ten was off by a factor of 2. None of those was a metal or a magnet, or held hydrogen."}, "notes": ["The conductivity is a mean over directions, for the perfect lattice as it is at 0 K, whether or not that survives to this temperature.", "The force constants were fitted to the forces in 50 randomly displaced supercells, without the long-range forces of Born charges, which need a gap.", "The strongest bonds set the cubic forces' share, which says little of a loosely held atom.", "The carriers' medians are weighted by the heat that each mode carries, and that of the free path needn't be the product of the other two. These medians follow whichever modes still carry the heat, so more scattering can raise them.", "Branches are counted from the lowest at each wavevector.", "The phonons' mesh has 630 wavevectors, and a listed mode's share of the heat is that of all its equivalent wavevectors together. The modes nearest Γ also stand for the longer waves that the mesh misses, so their shares, and those of the lowest frequencies, depend on the mesh.", "Tunnelling between branches is in the conductivity, and is left out of the shares of the heat and of the medians.", "The crystal is taken as perfectly ordered, and any mixing of its elements on one kind of site, as in a solid solution, would usually lower the conductivity, and greatly if their masses differ widely.", "An element's sites are numbered in the order in which the structure lists them.", "The heat capacity and the diffusivity too are the vibrations' alone.", "The supercells' electrons are smeared by 0.2 eV, which weakens any anomaly that comes from the Fermi surface.", "Wavevectors q are in the reciprocal axes of the conventional cell.", "The remaining notes are on the crystal's structure and ground state.", "r²SCAN+U can choose the wrong magnetic order, or give one to a crystal that really has none."], "caution": "Some of these results are doubtful; see the notes after them.", "values": {"conductivity_W_per_m_K": 10, "conductivity_by_axis_W_per_m_K": {"a": 10, "b": 10, "c": 11}, "isotopically_pure_conductivity_W_per_m_K": 10, "conductivity_in_100_nm_grains_W_per_m_K": 6.6, "conductivity_by_axis_within_one_100_nm_grain_W_per_m_K": {"a": 6.1, "b": 6.9, "c": 6.9}, "frequency_below_which_heat_is_carried_in_100_nm_grains_cm-1": {"50%": 102, "90%": 254}, "percent_of_heat_by_the_lowest_three_branches_in_100_nm_grains": 73, "lattice_thermal_diffusivity_mm2_per_s": 2.8, "isochoric_heat_capacity_MJ_per_m3_K": 3.67, "heat_carriers": {"median_free_path_nm": 46, "median_speed_km_per_s": 3.7, "median_lifetime_ps": 11, "percent_of_heat_capacity_that_carries_half_the_heat": 0.65}, "frequency_below_which_heat_is_carried_cm-1": {"50%": 80, "90%": 212}, "percent_of_heat_by_frequency_cm-1": {"0 to 50": 23, "50 to 100": 41, "100 to 150": 20, "150 to 200": 5, "200 to 250": 5, "250 to 300": 2, "over 300": 4}, "percent_of_heat_by_branch": {"1": 24, "2": 31, "3": 28, "4": 2, "5": 1, "6": 1, "7 to 42": 14}, "modes_that_carry_the_most_heat": [{"branch": 3, "at": "q = (1/9, 0, 0)", "equivalent_wavevectors": 2, "frequency_cm-1": 44, "speed_km_per_s": 6.8, "lifetime_ps": 59, "percent_of_heat": 3.7}, {"branch": 3, "at": "q = (0, 0, 1/5)", "equivalent_wavevectors": 2, "frequency_cm-1": 59, "speed_km_per_s": 7.4, "lifetime_ps": 32, "percent_of_heat": 3.2}, {"branch": 3, "at": "q = (1/9, 0, 1/5)", "equivalent_wavevectors": 4, "frequency_cm-1": 75, "speed_km_per_s": 7.2, "lifetime_ps": 17, "percent_of_heat": 2.6}, {"branch": 3, "at": "q = (1/9, 1/7, 1/5)", "equivalent_wavevectors": 8, "frequency_cm-1": 94, "speed_km_per_s": 7.0, "lifetime_ps": 9.5, "percent_of_heat": 2.4}, {"branch": 2, "at": "q = (1/9, 1/7, 0)", "equivalent_wavevectors": 4, "frequency_cm-1": 41, "speed_km_per_s": 4.0, "lifetime_ps": 52, "percent_of_heat": 2.4}, {"branch": 3, "at": "q = (0, 1/7, 1/5)", "equivalent_wavevectors": 4, "frequency_cm-1": 85, "speed_km_per_s": 7.4, "lifetime_ps": 14, "percent_of_heat": 2.3}, {"branch": 2, "at": "q = (1/9, 1/7, 1/5)", "equivalent_wavevectors": 8, "frequency_cm-1": 52, "speed_km_per_s": 4.0, "lifetime_ps": 28, "percent_of_heat": 2.3}, {"branch": 3, "at": "q = (0, 1/7, 0)", "equivalent_wavevectors": 2, "frequency_cm-1": 61, "speed_km_per_s": 7.5, "lifetime_ps": 21, "percent_of_heat": 2.2}], "heat_capacity_weighted_anharmonic_linewidth_percent_of_frequency": 2.5, "cubic_forces_at_classical_thermal_displacements_percent_of_harmonic": 23, "four_phonon_percent_of_heat_carrying_phonons_scattering": 7, "tunnelling_percent_of_conductivity": 5}, "structure": {"cell": {"a": 5.754, "b": 6.038, "c": 8.413}, "sites": [["Ga", "4a", 0, 0, 0], ["Ga", "4e", 0, 0.25, 0.6357], ["V", "4c", 0.25, 0.25, 0.25], ["O", "8h", 0, -0.002, 0.2333], ["O", "8i", 0.2359, 0.25, 0.9992]], "relaxed_in": "r²SCAN+U (U = 1 eV on V)", "starting_structure": "a calculated one from the Alexandria database"}, "ground_state": {"method": "r²SCAN+U", "program": "dft", "energy_above_hull_meV_per_atom": 49, "magnetic_order": "antiferromagnetic"}, "notes_on_the_results": {"notes": ["The forces are those of the antiferromagnetic state that was calculated, at 0 K. Its spins or orbitals then have less symmetry than the crystal, so the fit averages the force constants over their domains, and misses the harmonic forces by 1.4%. Heat that the spins carry is left out, and so is their scattering of phonons. That scattering would lower the lattice's part, above all where the spins are disordered.", "In r²SCAN+U the crystal has no gap, or one of under 0.1 eV. Heat that electrons carry, which is most of a good metal's, is left out, and so is their scattering of phonons. In our test, InAs, InSb and black phosphorus, whose calculated gaps are under 0.1 eV, came within 13% of their measured conductivities. Cu, TiC and θ-TaN came within 15% of the lattice's part in published calculations that have that scattering, but W was 4 times as high. Al was about 2 to 3.5 times as high as published even without it. TiN, HfN, TaC and NbC, which were checked for their high values, were 4 to 9 times as high as published lattice parts.", "The conductivity would be 7% higher without four-phonon scattering, and unchanged in the relaxation-time approximation.", "Our own correction for the longest sound waves, which phono3py's mesh samples poorly, gives 14% of the conductivity.", "The grains' walls are taken to scatter every phonon. The conductivity in grains includes 0.57 W/(m K) of tunnelling, which was calculated again with the walls' scattering added to the modes' widths. The values by axis within one grain include tunnelling.", "Tunnelling isn't calculated again for the mean values without four-phonon scattering and with one isotope of each element, but is held at 0.56 W/(m K).", "By the fitted force constants, the lowest optical mode at Γ is 148 cm⁻¹, moving the atoms mostly along a, with 90% of its kinetic energy on Ga (90% on Ga1); and the lowest mode of the waves that double the cell, at q = (1/2, 0, 1/2), is 106 cm⁻¹, moving the atoms mostly along b, with 72% of its kinetic energy on Ga (57% on Ga1 and 15% on Ga2) and 19% on O (12% on O2). A mode can be low because its atoms are heavy, so these shares needn't show which atom is held most loosely.", "A separate calculation of its harmonic spectrum, by frozen waves, found no imaginary mode at its own wavevectors.", "The remaining notes are on the crystal's structure and ground state.", "The crystal comes out as a metal with its U, which suits insulators: a U favours moments, and an order of charges or orbitals that would open a gap can be missed."]}, "run_times": {"this_property": ["Drawing of randomly displaced supercells: 3 s on 4 vCPUs (Intel Xeon).", "r²SCAN+U single point, 54 runs (spin-polarised): from 85 s (84 atoms, 20 k-points) to 12 min (140 atoms, 48 k-points) on 16 vCPUs (AMD EPYC), summing to 3.8 h.", "phono3py and FourPhonon, phonon Boltzmann transport with three-phonon scattering and randomly sampled four-phonon processes, after a fit of force constants to given forces (14 atoms, 630 three-phonon q-points): 4.9 min on 16 vCPUs (AMD EPYC).", "Together these used 62 vCPU-hours."]}}